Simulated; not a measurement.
{"formula": "Bi2S3", "space_group": "Pnma", "property": "relaxed structure and ground state", "method": {"name": "optB86b-vdW", "program": "VASP 6.6.1", "in_general": "The crystal is relaxed with density functional theory in VASP, a plane-wave PAW code, using optB86b-vdW, a nonlocal van der Waals functional, with spin. DFT starts from a learned potential's guess (PET-MAD or PET-OMat) where that lies near the starting structure, and from the starting structure too where the guess goes far. A few collinear magnetic orders are tried wherever a moment survives, and the relaxation keeps the starting symmetry unless such an order lowers it. All this is at 0 K, for perfectly ordered crystals, without zero-point energy, spin–orbit coupling or a Hubbard U. VASP gives the energies, forces and stresses, and our own optimiser moves the atoms and the cell, with the stress corrected for the finite cutoff.", "caveats": ["Spin–orbit coupling, which is left out, may narrow or close this gap. In our tests on 266 insulators with bismuth, pooled over methods from PBE and r²SCAN to hybrids and G₀W₀, it took 0.45 eV off the gap in the median, and up to 1.7."]}, "values": {"volume_Å3_per_atom": 24.91, "density_g_per_cm3": 6.85, "formation_energy_eV_per_atom": -0.427, "band_gap_eV": 1.24, "least_direct_gap_eV": 1.3, "magnetic_order": "none"}, "structure": {"cell": {"a": 11.274, "b": 3.998, "c": 11.052}, "sites": [["Bi", "4c", 0.0078, 0.25, 0.1743], ["Bi", "4c", 0.336, 0.25, 0.9672], ["S", "4c", 0.0503, 0.25, 0.6296], ["S", "4c", 0.2169, 0.25, 0.3047], ["S", "4c", 0.3776, 0.25, 0.5571]], "relaxed_in": "optB86b-vdW", "starting_structure": "a measured one from the Crystallography Open Database", "before_relaxation": {"space_group": "Pnma", "cell": {"a": 11.354, "b": 3.991, "c": 11.188}, "sites": [["Bi", "4c", 0.0167, 0.25, 0.1744], ["Bi", "4c", 0.3408, 0.25, 0.9659], ["S", "4c", 0.0492, 0.25, 0.6287], ["S", "4c", 0.2171, 0.25, 0.308], ["S", "4c", 0.3752, 0.25, 0.5575]]}}, "measured": ["Measured at an unlisted temperature: a = 11.354 Å, b = 3.991 Å and c = 11.188 Å (Kyono and Kimata, American Mineralogist 89, 932, 2004; COD 9003474). The relaxed volume is 1.7% smaller. In the measured cell, the relaxed fractional coordinates put every atom within 0.11 Å of its measured place."], "notes_on_the_results": {"notes": ["Relaxed Bi₂S₃: space group Pnma, 20 atoms in the primitive cell, 24.91 Å³ per atom, 6.85 g/cm³", "Neighbours: Bi1 has 7 S at 2.71 to 3.29 Å. Bi2 has 7 S at 2.64 to 3.28 Å. S1 has 5 Bi (1 at 2.64, 2 at 2.98 and 2 at 3.02 Å). S2 has 4 Bi (2 at 2.75, 1 at 2.76 and 1 at 3.29 Å). S3 has 5 Bi (2 at 2.71, 1 at 2.95 and 2 at 3.28 Å). The shortest Bi–Bi distance is 4.00 Å.", "The strongest bonds, judged by their lengths, form layers, and the shortest contact between those is Bi–S at 3.28 Å.", "Formation energy: −0.427 eV per atom, from rhombohedral Bi (space group R-3m) and orthorhombic S₈ (space group Fddd).", "Magnetism: no moments survive from a start with parallel spins.", "Band gap (optB86b-vdW): 1.24 eV, indirect, from a point near k = (0.33, 0, 0) to Γ. At their nearest, the two edges' k-points lie 0.19 Å⁻¹ apart. The least direct gap is 1.30 eV, at a point near k = (0, 0, 0.17). Spin–orbit coupling, which is left out, may narrow or close this gap. In our tests on 266 insulators with bismuth, pooled over methods from PBE and r²SCAN to hybrids and G₀W₀, it took 0.45 eV off the gap in the median, and up to 1.7. Here k is in the reciprocal axes of the conventional cell."]}, "run_times": {"this_calculation": ["VASP, optB86b-vdW single point (20 atoms, 12 k-points, spin-polarised, light settings): 1.7 min on 32 vCPUs (AMD EPYC).", "The learned potential PET-OMat, finite-difference Hessian to precondition DFT's relaxation, 2 runs (20 atoms): 10 s each on 4 vCPUs (AMD EPYC).", "VASP, optB86b-vdW relaxation, 2 runs (20 atoms): 4.0 min (40 k-points, 3 steps) and 9.2 min (12 k-points, 6 steps) on 32 vCPUs (AMD EPYC).", "VASP, optB86b-vdW single point with band energies (20 atoms, 20 k-points, bands at 109 k-points): 4.7 min on 32 vCPUs (AMD EPYC).", "Together these used 10 vCPU-hours."]}}